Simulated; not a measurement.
{"formula": "Y6Ge3S14", "space_group": "P3", "property": "Seebeck coefficient against doping and temperature", "of": {"carriers": "electrons"}, "method": {"name": "Boltzmann equation at a constant relaxation time, on r²SCAN's bands with spin–orbit coupling", "program": "The DFT code and BoltzTraP2 26.3.1", "known_error": "In our only tests with gaps over 1 eV in r²SCAN, on three oxides and TiCoSb, whose gaps reach 2.2 eV, it fell short of all 14 measured coefficients, typically by a third. Our checks add no k-points between the lines that a note describes, so a value can occasionally be off by several times what they show, above all where many bands cross near an edge, as in a supercell."}, "notes": ["Each mass is that of one parabolic band with as many electrons and the same conductivity or Seebeck coefficient.", "The values without an axis are for grains of all orientations side by side.", "While one sign of carrier conducts, the coefficient depends on how the relaxation time changes with energy, and not on its length. The second set of values has scattering in proportion to the density of states, which in doped crystals missed measurements by more, nearly always falling short, and sometimes had the wrong sign.", "The highest power factor is sought among the dopings of 10¹⁷ to 10²¹ per cm³ that give the coefficient the carriers' own sign, and leave the Fermi level within 0.5 eV of the gap.", "Doping only moves the Fermi level in the static crystal's bands, which is crude at 10²¹ per cm³. Phonon drag and polarons are left out, and whether the crystal can be so doped or so heated isn't calculated.", "The remaining notes are on the crystal's structure and ground state.", "The gap in r²SCAN is typically 20 to 30% too narrow, by our tests."], "values": {"net_doping_per_cm3": [1e+18, 1e+19, 1e+20, 1e+21], "seebeck_coefficient_microvolt_per_K": {"300 K": [-580, -382, -196, -42], "600 K": [-665, -467, -271, -92], "900 K": [-705, -509, -311, -122]}, "seebeck_coefficient_with_scattering_by_density_of_states_microvolt_per_K": {"300 K": [-510, -313, -130, -38], "600 K": [-612, -414, -222, -71], "900 K": [-665, -468, -272, -94]}, "seebeck_coefficient_by_axis_microvolt_per_K": {"a": {"300 K": [-568, -370, -183, -24], "600 K": [-649, -451, -255, -79], "900 K": [-694, -502, -305, -127]}, "c": {"300 K": [-584, -387, -201, -47], "600 K": [-670, -472, -276, -95], "900 K": [-708, -511, -313, -120]}}, "conductivity_over_relaxation_time_1e18_per_ohm_m_s": {"300 K": [0.03, 0.29, 2.8, 16], "600 K": [0.02, 0.2, 2.0, 14], "900 K": [0.016, 0.16, 1.5, 12]}, "conductivity_over_relaxation_time_by_axis_1e18_per_ohm_m_s": {"a": {"300 K": [0.011, 0.11, 1.0, 4.8], "600 K": [0.007, 0.07, 0.66, 4.1], "900 K": [0.0051, 0.051, 0.49, 3.6]}, "c": {"300 K": [0.066, 0.65, 6.2, 38], "600 K": [0.047, 0.47, 4.5, 34], "900 K": [0.037, 0.37, 3.6, 29]}}, "undoped_seebeck_coefficient_microvolt_per_K": {"900 K": -669}, "undoped_seebeck_coefficient_with_scattering_by_density_of_states_microvolt_per_K": {"900 K": -755}, "undoped_seebeck_coefficient_by_axis_microvolt_per_K": {"a": {"900 K": -155}, "c": {"900 K": -902}}, "undoped_conductivity_over_relaxation_time_1e18_per_ohm_m_s": {"900 K": 0.0012}, "undoped_conductivity_over_relaxation_time_by_axis_1e18_per_ohm_m_s": {"a": {"900 K": 0.00054}, "c": {"900 K": 0.0024}}, "undoped_carriers_of_each_sign_per_cm3": {"900 K": 6.3e+16}, "fermi_level_above_the_conduction_band_bottom_eV": {"300 K": [-0.11, -0.05, 0.02, 0.13], "600 K": [-0.28, -0.17, -0.04, 0.12], "900 K": [-0.48, -0.3, -0.12, 0.1]}, "conductivity_mass_in_electron_masses": {"300 K": [0.95, 0.96, 1.0, 1.8], "600 K": [1.4, 1.4, 1.4, 2.0], "900 K": [1.8, 1.8, 1.8, 2.3]}, "seebeck_mass_in_electron_masses": {"300 K": [1.9, 2.0, 2.0, 1.4], "600 K": [1.9, 1.9, 1.9, 1.6], "900 K": [1.7, 1.7, 1.7, 1.5]}, "highest_power_factor_over_relaxation_time_1e10_W_per_m_K2_s": {"300 K": 11, "600 K": 18, "900 K": 21}, "doping_at_that_power_factor_per_cm3": {"300 K": 2e+20, "600 K": 3e+20, "900 K": 4e+20}, "seebeck_coefficient_at_that_power_factor_microvolt_per_K": {"300 K": -158, "600 K": -180, "900 K": -186}, "gap_of_these_bands_eV": 1.5}, "structure": {"cell": {"a": 9.822, "c": 5.906}, "sites": [["Y", "3d", 0.0256, 0.4714, 0], ["Y", "3d", 0.3034, 0.193, 0.5149], ["Ge", "1a", 0, 0, 0.0908], ["Ge", "1b", "1/3", "2/3", 0.5789], ["Ge", "1c", "2/3", "1/3", 0.2234], ["S", "1a", 0, 0, 0.7177], ["S", "1b", "1/3", "2/3", 0.2072], ["S", "3d", 0.0896, 0.2351, 0.2494], ["S", "3d", 0.1889, 0.7569, 0.7404], ["S", "3d", 0.4047, 0.2293, 0.9513], ["S", "3d", 0.515, 0.0786, 0.4466]], "relaxed_in": "r²SCAN", "starting_structure": "a calculated one from the Alexandria database"}, "ground_state": {"method": "r²SCAN", "program": "dft", "energy_above_hull_meV_per_atom": 27, "magnetic_order": "none"}, "notes_on_the_results": {"notes": ["The bands have a gap of 1.50 eV, against a gap of 1.51 eV without spin–orbit coupling.", "Within 0.3 eV of their bottom, the conduction bands have minima at a point near k = (0, 0, 0.35) (2 valleys), at a point near k = (0.67, −0.33, 0.48) (2 valleys, in one spin–orbit branch, 0.18 eV higher), at a point near k = (0.67, −0.33, 0.48) (2 valleys, in one spin–orbit branch, 0.19 eV higher) and at a point near k = (0.67, −0.33, 0.02) (2 valleys, 0.26 eV higher). Here k is in the reciprocal axes of the conventional cell. Valleys with a barrier of under 15 meV between them count as one. Where the coupling parts the spins, a valley that is named for a point may lie beside it. Where two bands cross, the interpolation can make the crossing look like a valley.", "The sums count the calculated bands' states within 1.2 eV of the band edges, with BoltzTraP2's limit on the Fermi function's argument (fd._FD_XMAX) set to 60. For the second set, our script finds the mean squared velocity at each energy in bins of 0.005 meV, on up to eight randomly shifted k-meshes.", "BoltzTraP2 interpolated the bands from 532 k-points that symmetry leaves distinct, and misses further points near the edges by about 1 meV. The crystal's lattice planes lie up to 8.5 Å apart, so each k-point near a band edge was put on a line of 16 across the zone, at right angles to those planes. As a check, the sums were repeated with lines of half as many, with other random shifts. That changes the given tables of Seebeck coefficients and conductivities by 2% or less, with a coefficient's size taken as at least 86 μV/K and at most 500.", "The undoped values hang on the gap, and the coefficient above all on the assumption that electrons and holes have the same relaxation time. At 900 K they hold only for a perfect crystal, since a real one's defects can outnumber so few carriers. At 300 and 600 K so few carriers cross the gap that they aren't given."]}, "run_times": {"this_property": ["r²SCAN+SOC single point with band energies, 3 runs (23 atoms, 24 k-points): from 55 s (bands at 8 k-points) to 9.8 min (bands at 109 k-points) on 16 vCPUs (Intel Xeon), summing to 12 min.", "r²SCAN+SOC single point with band energies, 3 runs (23 atoms, 24 k-points): from 3.5 min (bands at 147 k-points) to 9.1 min (bands at 146 k-points) on 16 vCPUs (Intel Xeon), summing to 17 min.", "BoltzTraP2, band interpolation and Boltzmann transport, 2 runs (23 atoms, 20 bands): 14 s (196 irreducible k-points) and 18 s (532 irreducible k-points) on 4 vCPUs (AMD EPYC).", "BoltzTraP2, band interpolation and search for valleys (23 atoms, 20 bands, 99 irreducible k-points): 3 s on 4 vCPUs (Intel Xeon).", "Together these used 7.8 vCPU-hours."]}}